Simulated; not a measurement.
{"formula": "Cs2Ni3F8", "space_group": "C2/m", "property": "band gap", "method": {"name": "HSE06, without phonons or spin–orbit coupling", "program": "dft", "known_error": "In our tests on 44 magnetic insulators of 3d metals, HSE06 missed the measured gap, mostly an edge of absorption, by 0.7 eV on average, and was usually too wide."}, "notes": ["The least direct gap is taken within one spin.", "Excitations within a partly filled d shell can absorb light far below this gap.", "Coordinates of k are in the reciprocal axes of the conventional cell.", "The remaining notes are on the crystal's structure and ground state.", "r²SCAN+U can choose the wrong magnetic order, or give one to a crystal that really has none."], "caution": "The crystal's structure or ground state is in some doubt; see the notes after the results.", "structure": {"cell": {"a": 13.901, "b": 6.248, "c": 5.392, "beta": 107.94}, "sites": [["Cs", "4i", 0.2735, 0, 0.8141], ["Ni", "2a", 0, 0, 0], ["Ni", "4h", 0, 0.2547, 0.5], ["F", "4i", 0.0796, 0, 0.3959], ["F", "4i", 0.4111, 0, 0.5293], ["F", "8j", 0.0786, 0.219, 0.8752]], "relaxed_in": "r²SCAN+U (U = 2.4 eV on Ni)", "starting_structure": "a calculated one from the Alexandria database"}, "values": {"band_gap_eV": 5.98, "gap_type": "indirect", "valence_top_at": "zone-boundary point k = (0.5, 0.5, −0.5)", "conduction_bottom_at": "Γ", "least_direct_gap_eV": 6.05, "least_direct_gap_at": "Γ", "sizes_of_the_largest_moments_within_atomic_spheres_μB": {"Ni": 1.76}}, "ground_state": {"method": "r²SCAN+U", "program": "dft", "energy_above_hull_meV_per_atom": 50, "band_gap_eV": 4.85, "magnetic_order": "ferrimagnetic", "kind_of_order_is_decided_in_this_method": false}, "notes_on_the_results": {"notes": ["Both edges belong to the minority spin.", "The remaining notes are on the crystal's structure and ground state.", "The magnetic order is undecided, since the lowest states are too close to rank with confidence."]}, "run_times": {"this_property": ["HSE06 single point with band energies (13 atoms, 30 k-points, bands at 6 k-points, spin-polarised): 23 s on 16 vCPUs (AMD EPYC)."]}}